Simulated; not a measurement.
{"formula": "BaSrSiO4", "space_group": "P2_1/m", "property": "band gap", "method": {"name": "HSE06, without phonons or spin–orbit coupling, but for the values that name the coupling", "program": "dft"}, "notes": ["Coordinates of k are in the reciprocal axes of the conventional cell."], "caution": "The crystal's structure or ground state is in some doubt; see the notes after the results.", "values": {"band_gap_eV": 6.32, "gap_type": "direct", "valence_top_at": "Γ", "conduction_bottom_at": "Γ", "least_direct_gap_eV": 6.32, "band_gap_with_spin_orbit_eV": 6.32}, "structure": {"cell": {"a": 5.589, "b": 5.797, "c": 7.3, "beta": 109.53}, "sites": [["Ba", "2e", 0.1864, 0.25, 0.4212], ["Sr", "2e", 0.3058, 0.25, 0.974], ["Si", "2e", 0.7273, 0.25, 0.8012], ["O", "2e", 0.8802, 0.25, 0.0357], ["O", "2e", 0.9228, 0.25, 0.6768], ["O", "4f", 0.4606, 0.5249, 0.2514]], "relaxed_in": "r²SCAN", "starting_structure": "a calculated one, made by putting other elements into a structure from the Materials Project or the Crystallography Open Database and relaxing it with the learned potential PET-OMat"}, "ground_state": {"method": "r²SCAN", "program": "dft", "energy_above_hull_meV_per_atom": 67, "band_gap_eV": 5.38, "magnetic_order": "none"}, "notes_on_the_results": {"notes": ["The valence bands are as high at a point near k = (0.22, 0, −0.27), to within 0.01 eV.", "Spin–orbit coupling doesn't change the gap in r²SCAN on this structure, and so is taken not to change HSE06's.", "The remaining notes are on the crystal's structure and ground state.", "The crystal lies 67 meV per atom above another structure of this formula, one built by analogy with a form of SrPbSiO₄, in space group P2_12_12_1."], "on_the_method": {"known_error": "In our tests on 19 crystals other than halides to which it gave over 6 eV, HSE06 missed the measured gap, mostly an edge of absorption, by 0.65 eV on average, and was usually too narrow."}}, "run_times": {"this_property": ["HSE06 single point with band energies (14 atoms, 24 k-points, bands at 5 k-points): 17 s on 16 vCPUs (AMD EPYC).", "r²SCAN+SOC single point with band energies (14 atoms, 48 k-points, with a search for the band edges over many further k-points): 10 s on 16 vCPUs (AMD EPYC).", "Together these used 7.2 vCPU-minutes.", "Of these, the runs added for a study of the band edges with spin–orbit coupling (methods run: r²SCAN+SOC) used 2.7 vCPU-minutes.", "A calculation may also rest on runs that weren't added for it."]}}